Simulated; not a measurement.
{"formula": "Ta6MnRu", "space_group": "I4/mmm", "property": "plasma frequency and Fermi velocity", "method": {"name": "r²SCAN", "program": "The DFT code and BoltzTraP2 26.3.1", "known_error": "In our tests on 28 metals, its plasma frequencies missed the measured ones by 13% in the median and were mostly too high, most of all in the magnets Fe and FeSn, at 1.7 and 2.6 times the measured."}, "notes": ["BoltzTraP2 interpolated the bands from 161 irreducible k-points. The sums over the Fermi surface are at 300 K, without spin–orbit coupling. The plasma frequency is Drude's, unscreened. All electrons are taken to have one mean free path λ, which isn't calculated. Correlations that make electrons heavier are left out."], "values": {"plasma_frequency_eV": 5.56, "rms_fermi_velocity_1e5_m_per_s": 6.35, "resistivity_times_mean_free_path_1e-16_ohm_m2": 11.0, "lowest_plasma_frequency_eV": 3.98, "highest_plasma_frequency_eV": 6.21, "resistivity_times_mean_free_path_along_best_axis_1e-16_ohm_m2": 8.94, "resistivity_times_mean_free_path_along_worst_axis_1e-16_ohm_m2": 20.1}, "structure": {"cell": {"a": 4.481, "c": 13.142}, "sites": [["Ta", "4e", 0, 0, 0.2492], ["Ta", "8g", 0, 0.5, 0.1179], ["Mn", "2a", 0, 0, 0], ["Ru", "2b", 0, 0, 0.5]], "relaxed_in": "r²SCAN", "starting_structure": "a calculated one from the Alexandria database"}, "ground_state": {"method": "r²SCAN", "program": "dft", "energy_above_hull_meV_per_atom": 43, "magnetic_order": "none"}, "notes_on_the_results": {"notes": ["The plasma frequency is 6.21 eV in the ab plane and 3.98 along c, with a root mean square of 5.56. On their own k-mesh, these sums have 0.49 states per eV and atom at the Fermi level.", "The resistivity times λ is 8.94 × 10⁻¹⁶ Ω m² in the ab plane and 20.1 along c, with a harmonic mean of 11.0."]}, "run_times": {"this_property": ["r²SCAN single point with band energies, 2 runs (8 atoms, 400 k-points): 15 s (bands at 65 k-points) and 27 s (bands at 161 k-points) on 4 vCPUs (AMD EPYC).", "r²SCAN single point with band energies (8 atoms, 400 k-points, bands at 320 k-points): 14 s on 16 vCPUs (AMD EPYC).", "BoltzTraP2, band interpolation and Boltzmann transport, 2 runs (8 atoms, 10 bands): 10 s (65 irreducible k-points) and 11 s (161 irreducible k-points) on 4 vCPUs (Intel Xeon).", "Together these used 7.9 vCPU-minutes."]}}